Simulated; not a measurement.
{"title": "H₂O breaking the Si–O back bond of (*O)₂Si(OH)₂, with a neighbouring group of the surface as the proton's relay, on amorphous SiO₂ with 4.1 OH per nm² (after 1 H₂O), at site 1", "sort": "cleavage of a back bond", "process": "chemical etching, by neutral molecules or atoms in a vacuum, with no ions, light or solvent", "equation": "(*O)₂Si(OH)₂ + H₂O(g) → (*O)Si(OH)₃ + *OH", "notation": "A star marks an atom that is bound to the rest of the solid, a dot a dangling bond, and (g) one molecule or atom in the gas.", "surface": "amorphous SiO₂ with 4.1 OH per nm². The surface had already been through (*O)₃Si(OH) + H₂O(g) → (*O)₂Si(OH)₂ + *OH. Each earlier step gave the lowest such product that a search found, whatever its barrier. The values are those of this slab's site 1 alone, and a glass's other sites can differ widely, even with the same formula.", "molecules": ["H₂O, water"], "series": [{"series": "A molecule breaks one of a surface atom's bonds (the etchant: H₂O; the surface: amorphous SiO₂ with 4.1 OH per nm²; the site: 1; the bond: to *O (a back bond); the atom's end groups: (OH)₂; the atom's bonds to the solid: 2; the earlier steps: 1 × H₂O)", "what_changes": "the proton's relay", "here": "a group of the surface"}, {"series": "A molecule breaks one of a surface atom's bonds (the etchant: H₂O; the proton's relay: a group of the surface; the atom's end groups: (OH)₂; the atom's bonds to the solid: 2; the earlier steps: 1 × H₂O; the kind of bond: one to the solid)", "what_changes": "the surface and its site, and where an atom has unlike bonds the one that breaks", "here": "amorphous SiO₂ with 4.1 OH per nm²; site 1; (*O)₂Si(OH)₂; bond to *O (a back bond)"}, {"series": "A molecule breaks one of a surface atom's bonds (the etchant: H₂O; the proton's relay: a group of the surface; the surface: amorphous SiO₂ with 4.1 OH per nm²; the site: 1; the atom's end groups at first: (OH); the kind of bond: one to the solid; the earlier steps' gas: H₂O)", "what_changes": "the number of earlier steps on that atom", "here": "1, (*O)₂Si(OH)₂, bond to *O (a back bond)"}], "method": {"slab": "The slab was cut from a glass that the learned potential PET-MAD-S 1.6 quenched from the melt, and that r²SCAN+rVV10 relaxed to zero stress. Its lower part is held, and the cut bonds there are capped with H or OH. That potential chose which silanols to condense, and annealed the top, and r²SCAN+rVV10 then chose among several forms. For this record DFT relaxed all but the 34 held atoms of the slab's 104 (Si₂₉H₁₄O₆₁), in a periodic cell of 12.05 by 12.04 Å at 91° (1.45 nm²) that is 25 Å high. The cell's sides and the held atoms' places were set beforehand, with our DFT code, another plane-wave PAW code.", "dft": "Plane-wave PAW DFT in VASP 6.6.1, with a cutoff of 500 eV, the Γ point alone, Gaussian smearing of 0.01 eV and a dipole correction. Each gas is one molecule in a box, at the same cutoff. The PAW datasets are VASP's H_GW, O_GW_new and Si, whose projectors are applied in real space on slabs. Structures were converged on r²SCAN+rVV10's own forces, to 0.03 eV/Å unless a doubt says otherwise, by our optimiser, in which a learned potential only chooses the next point. Each energy is then a single point from a fresh start, with its total moment held at a whole number. Where a closed shell on a slab had orbitals that polarise easily, or a narrow gap, a start with opposed moments was tried too, and a triplet if that won, if the gap was narrow or, in r²SCAN+rVV10, if one atom had filled and empty levels close together. A molecule with a small gap was tried at other total moments. Other methods began from r²SCAN+rVV10's moments, and on a slab kept an open shell's total. The lowest state is given, and that search can miss a lower one. The values in HSE06-D3(BJ), rev-vdW-DF2 and RPBE are such single points on r²SCAN+rVV10's structures, and not those methods' own minima or saddles. RPBE has no dispersion term, so can put a state that dispersion binds, as it does a large adsorbed molecule, far too high. Short launches in RPBE start each run, seed its spins, and print the charges of r²SCAN+rVV10's orbitals, which they then hold still. Their energies and forces, of which VASP can warn, aren't used. HSE06's exact exchange is on VASP's coarser grid (PRECFOCK = Fast), which by an estimate puts about 1% of such cases off by 0.02 to 0.05 eV, or over 10% of a small value.", "search": "Paths were searched with the potential PET-MAD (PET-MAD-S 1.6, learned from r²SCAN without spin), with D3(BJ) added. From 3 choices of reacting atoms it relaxed 204 poses with the bonds half made, tried to climb from 27 of them to saddles, and drove the bonds from 16 other starts, and found 30 paths, repeats included. 5 of the lowest paths were then tried in DFT. The record gives one that runs downhill from the gas if there is one, and otherwise the lowest, preferring those without side reactions. Each saddle has a negative curvature in DFT, and was followed down on both sides. A lower path, or another reaction altogether, may exist. Any barrier between the gas and the path's start wasn't searched for in DFT. Beside those counts, a second search from 35 new starts, with another learned potential, offered DFT two further paths. The lowest product was also sought by a second search, from new starts. Paths were only sought at the bonds that have a relay nearby, but products at any of the site's like bonds.", "clusters": "A value “on a cluster” is the slab's in HSE06-D3(BJ), plus the named method's less HSE06-D3(BJ)'s on H12O6Si3, which is cut from each structure around the reacting atoms, with H on its 7 cut bonds. A gas is its own cluster. Those runs are PySCF's, all-electron and scalar-relativistic (X2C), with density fitting and no counterpoise correction. The functionals are in x2c-TZVPPall with added diffuse functions, and the VV10 and rVV10 terms are evaluated on densities that were converged without them. CCSD(T) is on restricted Hartree–Fock orbitals in x2c-TZVPPall, with a frozen core, and without the empty natural orbitals that MP2 and HSE06 hardly fill. MP2 adds those orbitals and the step to x2c-QZVPPall with diffuse functions, without extrapolating. Whatever the cluster leaves out, such as most of a molecule's binding by dispersion, stays the hybrid's. As a test of the cut, the change from r²SCAN+rVV10 to HSE06-D3(BJ) in the barrier differs by 0.01 eV between cluster and slab, or 1% of that value. In six steps of deposition, ωB97M-V's values on a cluster lay a mean 0.07 eV (6%) from its values on the whole slab in our DFT code, mostly binding more, and 0.19 eV (25%) for one adsorption.", "zero_point_terms": "They are harmonic, from the vibrations of 14 atoms at and around the reacting bonds, with all the others held. DFT's are from central differences of 0.03 Å, which soften the turning of an X–H, so that a free H₂'s or HF's reads up to about 200i cm⁻¹. "}, "known_errors": ["Where 17 saddles from the same search were set against experiments, mostly for small molecules on silicon and metals, r²SCAN+rVV10's energy from the gas was off by 0.38 eV on average (70% of their mean size), and too low in 16. Against seven measured activation energies of eliminations from silanes, halodisilanes and germanes in the gas, r²SCAN+rVV10 with zero-point terms was off by 0.18 eV on average (8%), and missed our mark on the changes between like reactions (0.28 eV off, or about 100% of their mean size). On those molecules ωB97M-V (7%) and CCSD(T) (5%) met our marks. The highest step of one atom's removal didn't predict the measured activation energies of eight whole etches of Si and SiO₂, and missed our mark. Three of those, all by halogens or their atoms, had a stage for which no path to a stable product was found, and the other five were off by 0.8 eV on average (about 80%). These checks, and any counts of repeated searches, are from calculations in our DFT code, another code. The quickest 26 of 28 steps that were searched afresh in both codes had the same sort of outcome, though in one a search found only a part of the path. Their r²SCAN+rVV10 barriers and other energies differed by a mean 0.018 eV (under 2%), and by at most 0.05 eV but for two reaction energies (0.13 and 0.28 eV), whose searches probably found different products. The other 2 weren't compared.", "In a random 44 steps with a whole barrier, a harder search from another seed moved that by a mean 0.04 eV (3%), and lowered no highest saddle by over 0.05 eV, but in two it found only a barrier 0.3 or 0.5 eV (5 or 48%) higher. Of eight with a partial or stray path, it lowered one by 1.05 eV (75% of those barriers' mean). Of 11 with no barrier, it gave a saddle in one. ", "Energies are electronic ones, extrapolated to no smearing, with no zero-point, thermal or entropy terms and no spin–orbit coupling. They hold for this slab and coverage, and the slab's size wasn't varied for this case.", "A surface that earlier steps prepared may not be in its lowest form. "], "doubts": ["This is one patch of 1.5 nm² of one glass, whose sites differ from each other and from other patches'. It has strained small rings, and hollows about 5 Å deep."], "reacting_bonds": {"mechanism_searched": "The reacting Si atom gains OH, and the O atom from which it parts gains H. The proton goes by way of a neighbouring group of the surface, which takes it and gives up one of its own.", "site_and_mechanism": "by a relay", "bonds_to_form": ["Si74–O105", "O96–H106", "O63–H97"], "bonds_to_break": ["O105–H106", "O96–H97", "Si74–O63"]}, "outcome": "One saddle was found on the path.", "values": [{"quantity": "barrier", "definition": "The energy of the saddle less that of the adsorbed complex. The path itself starts 0.13 eV above the latter, and no barrier between those two was calculated.", "eV": {"r²SCAN+rVV10": 1.87, "CCSD(T) on a cluster": 2.11, "HSE06-D3(BJ)": 1.97, "rev-vdW-DF2": 1.78, "RPBE": 1.99, "ωB97M-V on a cluster": 2.05}, "agreement": "The slab's 3 methods with dispersion span 0.19 eV, or 10% of r²SCAN+rVV10's value.", "zero_point_term_to_add_eV": {"r²SCAN+rVV10": -0.1}}, {"quantity": "saddle's energy from the gas", "definition": "The energy of the saddle less that of the reactants apart. It's negative where the saddle lies below the gas's level.", "eV": {"r²SCAN+rVV10": 1.1, "CCSD(T) on a cluster": 1.44, "HSE06-D3(BJ)": 1.27, "rev-vdW-DF2": 1.06, "RPBE": 1.7, "ωB97M-V on a cluster": 1.35}, "agreement": "The slab's 3 methods with dispersion agree on the sign, and span 0.21 eV, or 19% of r²SCAN+rVV10's value. RPBE, without dispersion, has the same sign as r²SCAN+rVV10.", "zero_point_term_to_add_eV": {"r²SCAN+rVV10": 0.0}}, {"quantity": "reverse barrier", "definition": "The energy of the saddle less that of the path's end.", "eV": {"r²SCAN+rVV10": 1.44, "CCSD(T) on a cluster": 1.65, "HSE06-D3(BJ)": 1.53, "rev-vdW-DF2": 1.37, "RPBE": 1.76, "ωB97M-V on a cluster": 1.59}, "agreement": "The slab's 3 methods with dispersion span 0.16 eV, or 11% of r²SCAN+rVV10's value.", "zero_point_term_to_add_eV": {"r²SCAN+rVV10": -0.09}}, {"quantity": "adsorption energy", "definition": "The energy of the adsorbed complex less that of the reactants apart. It's negative where the gas binds, before it reacts. Only places near the reacting sites were searched.", "eV": {"r²SCAN+rVV10": -0.77, "CCSD(T) on a cluster": -0.67, "HSE06-D3(BJ)": -0.7, "rev-vdW-DF2": -0.72, "RPBE": -0.28, "ωB97M-V on a cluster": -0.7}, "agreement": "The slab's 3 methods with dispersion agree on the sign, and span 0.07 eV, or 9% of r²SCAN+rVV10's value. RPBE, without dispersion, has the same sign as r²SCAN+rVV10.", "zero_point_term_to_add_eV": {"r²SCAN+rVV10": 0.1}}, {"quantity": "reaction energy", "definition": "The energy of the path's end less that of the reactants apart. It's negative where the step releases energy. The product is the minimum in which this path ends, and may not be the lowest.", "eV": {"r²SCAN+rVV10": -0.35, "CCSD(T) on a cluster": -0.21, "HSE06-D3(BJ)": -0.25, "rev-vdW-DF2": -0.31, "RPBE": -0.06, "ωB97M-V on a cluster": -0.24}, "agreement": "The slab's 3 methods with dispersion agree on the sign, and span 0.10 eV, or 29% of r²SCAN+rVV10's value. RPBE, without dispersion, has the same sign as r²SCAN+rVV10.", "zero_point_term_to_add_eV": {"r²SCAN+rVV10": 0.1}}, {"quantity": "reaction energy to the lowest product found", "definition": "The same equation's energy, to the lowest product found, which another step's search on this surface had reached, and DFT relaxed again here. No path to that product was calculated. This case's series take this value. Its route or site: by a relay. In it Si74 is bonded to O98, O63, O102 and O105; O77 is bonded to H91 and Si69; O90 is bonded to H106 and Si69; H91 is bonded to O77; O105 is bonded to H107 and Si74; H106 is bonded to O90. r²SCAN+rVV10 chose that product, and in RPBE the record's other one is lower.", "eV": {"r²SCAN+rVV10": -0.51, "HSE06-D3(BJ)": -0.42, "rev-vdW-DF2": -0.42}}], "rate_constants": {"about": "log₁₀ of rates in s⁻¹ over one saddle at one site, by harmonic transition-state theory. Each takes its method's energies, and r²SCAN+rVV10's quantum vibrations of the atoms that the zero-point terms cover, with those under 50 cm⁻¹ raised to that. The spread is that of the methods with dispersion. It isn't the whole error, since tunnelling, other paths, anharmonic motion and the other atoms' entropy are left out. None is given where a barrier is too low for the theory, or from a molecule that the method binds by under 3kT. They haven't been checked against measurements, and aren't rates of growth or etching.", "tables": [{"of": "From the gas over the saddle. It's for a free site and an ideal gas at 1 Torr, and holds while adsorbed molecules mostly desorb again. None is given where they would mostly fill the site.", "rates": [{"celsius": 25, "log10_per_second": {"r²SCAN+rVV10": null, "CCSD(T) on a cluster": -22.4, "HSE06-D3(BJ)": null, "rev-vdW-DF2": null, "RPBE": -26.9, "ωB97M-V on a cluster": null}}, {"celsius": 250, "log10_per_second": {"r²SCAN+rVV10": -9.1, "CCSD(T) on a cluster": -12.4, "HSE06-D3(BJ)": -10.8, "rev-vdW-DF2": -8.8, "RPBE": -14.9, "ωB97M-V on a cluster": -11.6}, "spread_in_decades": 3.6}, {"celsius": 600, "log10_per_second": {"r²SCAN+rVV10": -5.0, "CCSD(T) on a cluster": -7.0, "HSE06-D3(BJ)": -6.0, "rev-vdW-DF2": -4.8, "RPBE": -8.5, "ωB97M-V on a cluster": -6.5}, "spread_in_decades": 2.2}]}, {"of": "From the adsorbed complex over the saddle. The molecule can desorb instead, so this doesn't rank gases by how readily they react.", "rates": [{"celsius": 25, "log10_per_second": {"r²SCAN+rVV10": -18.0, "CCSD(T) on a cluster": -22.2, "HSE06-D3(BJ)": -19.8, "rev-vdW-DF2": -16.6, "RPBE": -20.1, "ωB97M-V on a cluster": -21.1}, "spread_in_decades": 5.6}, {"celsius": 250, "log10_per_second": {"r²SCAN+rVV10": -5.4, "CCSD(T) on a cluster": -7.8, "HSE06-D3(BJ)": -6.4, "rev-vdW-DF2": -4.6, "RPBE": -6.6, "ωB97M-V on a cluster": -7.2}, "spread_in_decades": 3.2}, {"celsius": 600, "log10_per_second": {"r²SCAN+rVV10": 1.2, "CCSD(T) on a cluster": -0.2, "HSE06-D3(BJ)": 0.6, "rev-vdW-DF2": 1.7, "RPBE": null, "ωB97M-V on a cluster": 0.2}, "spread_in_decades": 1.9}]}, {"of": "Backwards from the path's end over the saddle.", "rates": [{"celsius": 25, "log10_per_second": {"r²SCAN+rVV10": -10.9, "CCSD(T) on a cluster": -14.3, "HSE06-D3(BJ)": -12.3, "rev-vdW-DF2": -9.7, "RPBE": -16.3, "ωB97M-V on a cluster": -13.4}, "spread_in_decades": 4.6}, {"celsius": 250, "log10_per_second": {"r²SCAN+rVV10": -1.3, "CCSD(T) on a cluster": -3.2, "HSE06-D3(BJ)": -2.1, "rev-vdW-DF2": -0.6, "RPBE": -4.3, "ωB97M-V on a cluster": -2.7}, "spread_in_decades": 2.6}, {"celsius": 600, "log10_per_second": {"r²SCAN+rVV10": 3.8, "CCSD(T) on a cluster": 2.6, "HSE06-D3(BJ)": 3.3, "rev-vdW-DF2": 4.2, "RPBE": 1.9, "ωB97M-V on a cluster": 2.9}, "spread_in_decades": 1.6}]}]}, "states": {"about": "All of these are r²SCAN+rVV10's, unless a key names another method. An atom's number is its place in the cell, and a bonded neighbour is any atom within about 1.3 times the sum of the covalent radii, which at a saddle can be a mere contact. Energies count from the surface before the step, with any arriving gas far away. An imaginary wavenumber is from DFT's curvature along a direction that the optimiser's model gave, so its size is roughly a lower limit. Stiff vibrations are the harmonic ones above 1300 cm⁻¹, of the atoms around the reacting bonds alone. A slab's gap and edges are those of the whole thin slab at its k-points, surface states and underside included, so they aren't the material's own. Where a molecule has no bound empty level, its LUMO is a state of its box. The dipole is the whole cell's, and is positive where its positive end is on top. Bader's charges are from VASP's smooth valence density, in basins that critic2 found, and in tests lay up to 0.23 e from those of our DFT code (about 6% of Si's, and 10% of H's). ", "in_order": [{"state": "the surface before the step", "is": "a minimum", "lengths_Å": {"O63–H97": 3.39, "O96–H97": 0.97, "Si74–O63": 1.63}, "stiff_vibrations_per_cm": [3511, 3726, 3830], "bonded_neighbours_Å": {"O63": "Si48 1.62, Si74 1.63", "Si74": "O77 1.61, O63 1.63, O102 1.63, O98 1.63", "O96": "H97 0.97, Si72 1.63", "H97": "O96 0.97"}, "bader_charges_e": {"O63": -1.63, "Si74": 3.24, "O96": -1.47, "H97": 0.68}, "gap_eV": {"r²SCAN+rVV10": 6.3, "HSE06-D3(BJ)": 7.39}, "band_edges_from_the_vacuum_eV": {"r²SCAN+rVV10": {"highest_filled": -8.05, "lowest_empty": -1.75}, "HSE06-D3(BJ)": {"highest_filled": -9.02, "lowest_empty": -1.63}}, "dipole_e_Å": -0.32, "angles_deg": {"Si74–O63–Si48": 131}}, {"state": "the arriving gas", "is": "a molecule of H₂O", "lengths_Å": {"O105–H106": 0.96}, "stiff_vibrations_per_cm": [1629, 3778, 3882], "bonded_neighbours_Å": {"O105": "H106 0.96, H107 0.96", "H106": "O105 0.96"}, "bader_charges_e": {"O105": -1.25, "H106": 0.62}, "homo_lumo_gap_eV": {"r²SCAN+rVV10": 7.19, "HSE06-D3(BJ)": 7.95}}, {"state": "the adsorbed complex", "is": "a minimum off the path, the lowest that was found with the gas whole, which may lie at another site", "energy_eV": -0.77, "lengths_Å": {"O105–H106": 0.97, "O105–H99": 1.8, "H106–O94": 2.04}, "stiff_vibrations_per_cm": [1654, 3442, 3576, 3626, 3683, 3733], "bonded_neighbours_Å": {"O94": "H95 0.97, Si72 1.62", "H99": "O98 0.98", "O105": "H107 0.97, H106 0.97", "H106": "O105 0.97"}, "bader_charges_e": {"O94": -1.52, "H99": 0.74, "O105": -1.33, "H106": 0.67, "sum over the atoms from the gas": 0.0}, "gap_eV": {"r²SCAN+rVV10": 6.32, "HSE06-D3(BJ)": 7.51}, "dipole_e_Å": -0.41}, {"state": "the path's start", "is": "a minimum", "energy_eV": -0.63, "lengths_Å": {"Si74–O105": 3.63, "O96–H106": 3.28, "O63–H97": 2.86, "O105–H106": 0.98, "O96–H97": 0.98, "Si74–O63": 1.62}}, {"state": "the saddle", "is": "a saddle", "energy_eV": 1.1, "lengths_Å": {"Si74–O105": 1.77, "O96–H106": 1.1, "O63–H97": 1.16, "O105–H106": 1.32, "O96–H97": 1.32, "Si74–O63": 1.85}, "angles_deg": {"H106–O105–Si74": 105, "O63–Si74–O105": 90, "O105–H106–O96": 156, "H97–O96–H106": 87, "O96–H97–O63": 159, "Si74–O63–H97": 100}, "imaginary_wavenumber_per_cm": 734, "stiff_vibrations_per_cm": [1470, 1722, 1920, 3799, 3801, 3821], "bonded_neighbours_Å": {"O63": "H97 1.16, Si48 1.68, Si74 1.85", "Si74": "O98 1.66, O77 1.67, O102 1.69, O105 1.77, O63 1.85", "O96": "H106 1.10, Si72 1.63", "H97": "O63 1.16", "O105": "H107 0.96, Si74 1.77", "H106": "O96 1.10"}, "bader_charges_e": {"O63": -1.55, "Si74": 3.24, "O96": -1.46, "H97": 0.66, "O105": -1.4, "H106": 0.67, "sum over the atoms from the gas": -0.07}, "gap_eV": {"r²SCAN+rVV10": 6.1, "HSE06-D3(BJ)": 7.21}, "dipole_e_Å": -0.38}, {"state": "the path's end", "is": "a minimum", "energy_eV": -0.35, "lengths_Å": {"Si74–O105": 1.63, "O96–H106": 0.97, "O63–H97": 0.98, "O105–H106": 1.98, "O96–H97": 2.61, "Si74–O63": 3.35}, "stiff_vibrations_per_cm": [3501, 3549, 3579, 3637, 3863], "bonded_neighbours_Å": {"O63": "H97 0.98, Si48 1.63", "Si74": "O98 1.62, O77 1.62, O105 1.63, O102 1.64", "O96": "H106 0.97, Si72 1.63", "H97": "O63 0.98", "O105": "H107 0.98, Si74 1.63", "H106": "O96 0.97"}, "bader_charges_e": {"O63": -1.49, "Si74": 3.23, "O96": -1.49, "H97": 0.69, "O105": -1.5, "H106": 0.69, "sum over the atoms from the gas": -0.11}, "gap_eV": {"r²SCAN+rVV10": 6.46, "HSE06-D3(BJ)": 7.59}, "dipole_e_Å": -0.25}]}, "structures": {"about": "Positions in Å of the reacting groups and the atoms that hold them, with the vacuum along +z. The minima and saddles are r²SCAN+rVV10's. The slab is periodic in its plane, so two bonded atoms may be printed a cell apart.", "the path's start": "Si48 7.55 2.51 11.96; O63 6.78 3.08 13.24; Si72 8.28 6.37 14.71; Si74 5.87 2.47 14.44; O77 6.41 0.97 14.81; O96 8.39 5.00 15.56; H97 7.62 4.40 15.64; O98 4.36 2.44 13.84; O102 6.06 3.42 15.74; O105 4.81 5.77 15.51; H106 5.47 6.48 15.44; H107 4.12 5.97 14.87", "the saddle": "Si48 7.49 2.49 12.10; O63 6.97 3.02 13.61; Si72 8.26 6.20 14.61; Si74 6.19 2.21 15.08; O77 6.47 0.67 14.52; O96 8.03 4.65 15.08; H97 7.60 3.84 14.13; O98 4.54 2.15 14.95; O102 7.44 1.96 16.19; O105 5.97 3.80 15.85; H106 7.08 4.46 15.59; H107 5.12 4.21 15.63", "the path's end": "Si48 7.56 2.59 11.92; O63 6.82 3.48 13.06; Si72 8.21 6.42 14.77; Si74 6.52 1.92 16.01; O77 6.41 0.80 14.84; O96 7.96 5.03 15.58; H97 7.23 4.35 13.17; O98 5.95 1.37 17.42; O102 8.10 2.24 16.26; O105 5.74 3.27 15.53; H106 7.04 4.75 15.73; H107 5.80 3.38 14.57"}, "run_times": ["search for the lowest product with the learned potential PET-MAD and D3(BJ), 3 runs (104 to 107 atoms): 551 to 949 s each on 16 vCPUs (AMD EPYC, Intel Xeon).", "relaxations with the learned potential PET-MAD and D3(BJ) (104 atoms): 776 s on 8 vCPUs (AMD EPYC).", "search for the step's paths with the learned potential PET-MAD and D3(BJ) (107 atoms): 5,022 s on 16 vCPUs (AMD EPYC).", "starts for a second search with the learned potential PET-MAD and D3(BJ) (107 atoms): 741 s on 8 vCPUs (Intel Xeon).", "searches for saddles and their ends with a learned potential, and not DFT (107 atoms): 157 s on one shared H100.", "single points on a second search's paths with the learned potential PET-MAD and D3(BJ) (107 atoms): 171 s on 4 vCPUs (AMD EPYC).", "first guesses at the step's saddles with the learned potential PET-MAD and D3(BJ) (107 atoms): 600 s on 16 vCPUs (AMD EPYC).", "relaxations with a learned potential, and not DFT (107 atoms): 62 s on one shared H100.", "checks of the proposed structures with the learned potential PET-MAD and D3(BJ) (107 atoms): 61 s on 8 vCPUs (AMD EPYC).", "single points of a molecule or a capped cluster in HSE06-D3(BJ), ωB97M-V, r²SCAN+rVV10, in a triple-zeta basis, in PySCF, 5 runs (3 to 21 atoms): 12 to 216 s each on 8 vCPUs (AMD EPYC).", "CCSD(T) of a molecule or a capped cluster in a triple-zeta basis, with MP2 in a quadruple-zeta one, in PySCF, 4 runs (18 to 21 atoms): 444 to 1,127 s each on 16 vCPUs (AMD EPYC, Intel Xeon).", "CCSD(T) of a molecule or a capped cluster in a triple-zeta basis, with MP2 in a quadruple-zeta one, in PySCF (3 atoms): 6 s on 8 vCPUs (AMD EPYC)."]}